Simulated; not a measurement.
{"formula": "Fe5Ni2Ir", "space_group": "I4/mmm", "property": "plasma frequency and Fermi velocity", "method": {"name": "r²SCAN", "program": "The DFT code and BoltzTraP2 26.3.1", "known_error": "In our tests on 28 metals, its plasma frequencies missed the measured ones by 13% in the median and were mostly too high, most of all in the magnets Fe and FeSn, at 1.7 and 2.6 times the measured."}, "notes": ["BoltzTraP2 interpolated the bands from 196 irreducible k-points. The sums over the Fermi surface are at 300 K, without spin–orbit coupling. The plasma frequency is Drude's, unscreened. All electrons are taken to have one mean free path λ, which isn't calculated. Correlations that make electrons heavier are left out.", "These are the figures of the magnetic order that is given, and can change much with that order.", "The remaining notes are on the crystal's structure and ground state.", "r²SCAN puts the magnetic metals Cr, Fe and Co too low in energy beside many of their compounds, so one that has been made can seem unstable, most of all where that element is among its competing phases.", "The magnetic orders were compared without spin–orbit coupling, which is strong on Ir, and can change which is lowest.", "r²SCAN can give a metal moments that are too large, or that the real one lacks, and can choose the wrong order."], "caution": "The crystal's structure or ground state is in some doubt; see the notes after the results.", "structure": {"cell": {"a": 5.578, "c": 6.261}, "sites": [["Fe", "2a", 0, 0, 0], ["Fe", "8f", 0.25, 0.25, 0.25], ["Ni", "4c", 0, 0.5, 0], ["Ir", "2b", 0, 0, 0.5]], "relaxed_in": "r²SCAN", "starting_structure": "a calculated one from the Alexandria database"}, "values": {"plasma_frequency_eV": 5.32, "rms_fermi_velocity_1e5_m_per_s": 4.19, "resistivity_times_mean_free_path_1e-16_ohm_m2": 10.1, "lowest_plasma_frequency_eV": 5.18, "highest_plasma_frequency_eV": 5.6, "resistivity_times_mean_free_path_along_best_axis_1e-16_ohm_m2": 9.97, "resistivity_times_mean_free_path_along_worst_axis_1e-16_ohm_m2": 10.4, "spin_polarisation_of_current_percent": 65}, "ground_state": {"method": "r²SCAN", "program": "dft", "energy_above_hull_meV_per_atom": 64, "magnetic_order": "ferromagnetic"}, "notes_on_the_results": {"notes": ["The plasma frequency is 5.18 eV in the ab plane and 5.60 along c, with a root mean square of 5.32.", "The resistivity times λ is 9.97 × 10⁻¹⁶ Ω m² in the ab plane and 10.4 along c, with a harmonic mean of 10.1.", "The mean plasma frequency is 4.83 eV for the majority spin and 2.24 eV for the minority spin, which add in squares. In these sums the two spins have 0.13 and 0.62 states per eV and atom, with root-mean-square velocities of 9.00 and 1.95 × 10⁵ m/s. With one relaxation time, the current's spin polarisation is 65%, in favour of the majority spin.", "The remaining notes are on the crystal's structure and ground state.", "The crystal's relaxation moved far from the starting structure."]}, "run_times": {"this_property": ["r²SCAN single point with band energies, 3 runs (8 atoms, 10×10×10 k-mesh, spin-polarised): from 21 s (bands at 196 k-points) to 23 s (bands at 320 k-points) on 16 vCPUs (Intel Xeon), summing to 66 s.", "BoltzTraP2, band interpolation and Boltzmann transport, 2 runs (8 atoms): 31 s (16 bands, 75 irreducible k-points) and 33 s (18 bands, 196 irreducible k-points) on 4 vCPUs (AMD EPYC).", "Together these used 22 vCPU-minutes."]}}